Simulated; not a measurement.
{"formula": "CoSb2F12", "space_group": "P-1", "property": "band gap", "method": {"name": "HSE06, without phonons or spin–orbit coupling, but for the values that name the coupling", "program": "dft", "known_error": "In our tests on 44 magnetic insulators of 3d metals, HSE06 missed the measured gap, mostly an edge of absorption, by 0.7 eV on average, and was usually too wide."}, "notes": ["Whether the gap is direct is judged in the zone of the magnetic cell, which is twice as large as the crystal's primitive cell and folds its bands.", "Excitations within a partly filled d shell can absorb light far below this gap.", "That is with the moments along c, and is only an estimate, since a magnet's band edges may be other states in the two methods.", "The remaining notes are on the crystal's structure and ground state.", "r²SCAN+U+rVV10 can choose the wrong magnetic order, or give one to a crystal that really has none."], "values": {"band_gap_eV": 4.61, "gap_type": "direct", "least_direct_gap_eV": 4.61, "band_gap_with_spin_orbit_eV": 4.61, "sizes_of_the_largest_moments_within_atomic_spheres_μB": {"Co": 2.67}}, "structure": {"cell": {"a": 4.948, "b": 5.365, "c": 8.515, "alpha": 74.48, "beta": 89.87, "gamma": 62.85}, "sites": [["Co", "1a", 0, 0, 0], ["Sb", "2i", 0.2616, 0.5109, 0.7323], ["F", "2i", 0.0354, 0.2583, 0.4499], ["F", "2i", -0.0016, 0.7318, 0.8698], ["F", "2i", 0.0683, 0.2626, 0.7987], ["F", "2i", 0.463, 0.7441, 0.061], ["F", "2i", 0.453, 0.7439, 0.7138], ["F", "2i", 0.4606, 0.7458, 0.3699]], "relaxed_in": "r²SCAN+U+rVV10 (U = 2.3 eV on Co)", "starting_structure": "a guess, made by putting other elements into another crystal's structure, and relaxing or resizing it with learned potentials"}, "ground_state": {"method": "r²SCAN+U+rVV10", "program": "dft", "energy_above_hull_meV_per_atom": 0, "band_gap_eV": 3.72, "band_gap_with_spin_orbit_eV": 3.72, "magnetic_order": "antiferromagnetic"}, "notes_on_the_results": {"notes": ["Spin–orbit coupling doesn't change the gap in r²SCAN+U+rVV10 on this structure, and so is taken not to change HSE06's."]}, "run_times": {"this_property": ["HSE06 single point with band energies (30 atoms, 16 k-points, bands at 5 k-points, spin-polarised): 2.0 min on 16 vCPUs (AMD EPYC)."]}}